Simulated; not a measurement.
{"fragment": "H", "formula": "H", "covered_by": "I*, 4 in the cell, or 2.9 a nm²", "face": "Al₃Ta(110)", "about": "Part of a network of reactions for the thermal atomic layer deposition of Al3Ta on itself. The slab was cut from the crystal at rev-vdW-DF2's lattice (a = 3.846, c = 8.550 Å), and is 8.1 Å thick, with its lowest 57% of atoms held and Al outermost. In rev-vdW-DF2 it had the lowest surface energy of 23 endings of 9 low-index faces that aren't polar, each in its smallest cell, at chemical potentials midway between those of the film's equilibria with its two neighbouring solids. In rev-vdW-DF2's tests of this slab with Cl, CO and an adatom, a finer k-mesh than the energies' moved an energy of adsorption by up to 0.01 eV (0.7%), a wider cell (where the site was the same) by 0.01 eV (0.6%), and more held layers by 0.04 eV (2.3%), where the percentages are of those energies' mean size.", "method": "Plane-wave PAW DFT in our DFT code. rev-vdW-DF2 made the structures and vibrations, from starts that learned potentials proposed, and r²SCAN+rVV10, optB88-vdW and RPBE are single points on those structures. optB88-vdW is close kin to rev-vdW-DF2, so their agreement shows little. RPBE has no dispersion, so it binds large fragments too weakly, to the slab and to each other. A star marks what is adsorbed. Energies are electronic, with no zero-point energy unless they say so. PET-MAD ran with D3 dispersion. The slab is Al66Ta18, with its lowest 48 atoms held, in a cell of 1.40 nm² by 25 Å, with a dipole correction. Its k-mesh is 2×2 shifted for structures and 3×3 for energies, which are extrapolated from a Gaussian smearing of 0.2 eV. Each energy had a search for lower electronic states. rev-vdW-DF2's also tested for a magnet, and the other methods have spin only where it found one. In a bond or a structure the slab's atoms are marked (s) and the layer's (l), and z is from the slab's highest atom under the layer alone. Atoms count as bonded within 1.22 times the sum of their covalent radii plus 0.1 Å, and hollows of different stacking aren't told apart. Wavenumbers are with the slab held still, so by the reduced mass the stretch of a bond to one of its atoms is too low, by up to about half where that atom is much the lighter. The layer is held still too, so the stretch of a heavy atom's bond to one of its light atoms can be several times too low. The layer's copies are spectators, and whatever the equation names is added to them. Every structure has that same count, which stay whole on the slab but are arranged anew, and its energy is taken against the layer alone, as its own search arranged it, which needn't be the lowest way. What is added can squeeze the spectators into the rest of a small cell, which can cost more than on a wide face at this coverage. Only a metal atom that is added, bare or in a complex, may bond to spectators, and not if one of its ligands is their like. Any other bond to one counts as another species, and so as another step. Whether such a layer would form, or last at a process's temperature, isn't tested here.", "the_layer_alone_in_rev-vdW-DF2": {"copies_by_their_bonds": {"I to 2 Al": 4}}, "known_errors": ["Against 9 binding energies of H, O and small molecules on Ru, Rh and Ir, derived from measurements, the mean absolute error was 0.33 eV (29% of the mean size) in rev-vdW-DF2, 0.49 (43%) in r²SCAN+rVV10, 0.33 (29%) in optB88-vdW and 0.29 (25%) in RPBE. In rev-vdW-DF2, all of them were too strong. RPBE's error is mostly that of NH₃ and two alkanes, which it binds too weakly or not at all. In rev-vdW-DF2, 7 differences between them of over 0.2 eV (0.61 on average) were 25% off, and 100% had the right sign. So rev-vdW-DF2 missed our pass mark (0.2 eV and 25%, with differences under 50% off and 85% right in sign). Trends between faces are barely tested. No measured case had a halogen, a precursor or a large ligand, or was on Mo or a compound.", "That check is of clean faces. Among spectators only two values were checked, water's binding among O on Ru and CO's barrier to burning among O on Rh (with 0.44 of a layer, against the measured 0.5), and the mean absolute error was 0.18 eV (20% of the mean size) in rev-vdW-DF2, 0.33 (37%) in r²SCAN+rVV10, 0.18 (21%) in optB88-vdW and 0.27 (30%) in RPBE. These are too few for a pass.", "A lower arrangement may exist. A fragment that is no step's reactant has seldom had such a start.", "Of 161 random states and tops on covered faces, a search twice as long from another seed found one lower by over 0.1 eV for 29 (18%), by 1.12 eV at most, and only a higher one for 25. It found one for 1 of the 2 that had none.", "In 14 random cases with no spin in the narrower cells, VASP's r²SCAN+rVV10 gave the saddles' heights over their two ends within 0.008 eV of this program's on average (1.0% of their mean size), and 0.04 eV at worst."], "search": "The learned potential PET-MAD relaxed 68 starts, and then 32 changes to the lowest. Some were set aside, as it bonded to a spectator (2 starts). Another learned potential relaxed the lowest again. DFT relaxed 3 of the proposed structures.", "reaction": "0.5 H2(g) → H*", "its_energy_eV": {"covered": {"rev-vdW-DF2": -0.3, "r²SCAN+rVV10": -0.34, "optB88-vdW": -0.26, "RPBE": -0.21, "range": "0.13 eV, 47% of their mean size (0.08 eV without RPBE)", "signs": "agree"}, "clean": {"rev-vdW-DF2": 0.06, "r²SCAN+rVV10": 0.05, "optB88-vdW": 0.05, "RPBE": 0.14}}, "rise_from_the_clean_face_eV": {"rev-vdW-DF2": -0.36, "r²SCAN+rVV10": -0.39, "optB88-vdW": -0.31, "RPBE": -0.36, "range": "0.08 eV, 23% of their mean size (0.08 eV without RPBE)", "signs": "agree"}, "in_rev-vdW-DF2": {"bonded": "H to 1 Ta", "bonded_on_the_clean_face": "H to 2 Al", "bonds_to_the_slab_Å": {"H1–Ta(s)": [1.79]}, "bader_charge_e": -0.41, "work_function_eV": {"the_layer_alone": 4.75, "with_it": 4.77}, "wavenumbers_cm-1": "262 282 1744", "to_the_nearest_spectators_Å": ["H1–I(l) 3.11", "H1–I(l) 3.19", "H1–I(l) 6.25"], "structure_Å": "H1 0.00 0.00 0.46; Ta(s) -0.03 -0.05 -1.34; I(l) -0.03 2.45 2.37; I(l) -0.02 -2.55 2.38; I(l) 5.39 -2.47 2.43"}, "run_times": ["a search for a fragment's layers with the learned potential PET-MAD (102 atoms): 1,970 s on 16 vCPUs (AMD EPYC).", "anneals by molecular dynamics, and relaxations with a learned potential, and not DFT (88 atoms): 87 s on one shared H100.", "relaxations with a learned potential, and not DFT, 2 runs (88 to 89 atoms): 1 to 3 s each on one shared H100.", "rev-vdW-DF2 relaxation of a slab in our DFT code, 7 runs (88 to 89 atoms): 58 to 182 s each on 16 vCPUs (AMD EPYC, Intel Xeon).", "rev-vdW-DF2 single point on a slab in our DFT code, with a search for lower electronic states, 3 runs (88 to 89 atoms): 101 to 379 s each on 16 vCPUs (AMD EPYC, Intel Xeon).", "a search for a fragment's poses with the learned potential PET-MAD (85 atoms): 38 s on 16 vCPUs (Intel Xeon).", "a search for a fragment's poses among spectators with the learned potential PET-MAD (89 atoms): 153 s on 16 vCPUs (Intel Xeon).", "r²SCAN+rVV10 single point on a slab in our DFT code, with a search for lower electronic states, 2 runs (88 to 89 atoms): 188 to 276 s each on 16 vCPUs (AMD EPYC, Intel Xeon).", "optB88-vdW single point on a slab in our DFT code, with a search for lower electronic states, 2 runs (88 to 89 atoms): 55 to 77 s each on 16 vCPUs (AMD EPYC).", "RPBE single point on a slab in our DFT code, with a search for lower electronic states, 2 runs (88 to 89 atoms): 44 to 53 s each on 16 vCPUs (AMD EPYC).", "rev-vdW-DF2 force constants of an adsorbate by finite differences in our DFT code (89 atoms): 180 s on 16 vCPUs (Intel Xeon)."]}